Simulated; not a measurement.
{"formula": "Ag2BiO3", "space_group": "Pnn2", "property": "point defect", "of": {"defect": "O vacancy", "site": ["O", "4c", 0.1085, 0.7139, 0.5075]}, "method": {"name": "r²SCAN supercell at one k-point, searched from several starting structures in PBEsol, corrected for its size, and set against HSE06's band edges", "program": "VASP 6.6.1, with our DFT code for the band edges and the permittivity, and pydefect 0.10.1 for the correction", "known_error": "Seven anion vacancies' levels were 0.6 eV from measured ones on average; formation energies were 0.5 eV off for Schottky and Frenkel pairs, nearly all in halides, and a like calculation of neutral oxygen vacancies was 0.8 eV off."}, "notes": ["The remaining notes are on the crystal's structure and ground state.", "r²SCAN puts Cu's and Ag's filled d levels too high, so such a compound's gap is typically 0.8 to 1.5 eV too narrow, and can close."], "caution": "Some of these results are doubtful; see the notes after them.", "values": {"host_band_gap_eV": 1.58, "stable_charges": [0, -2], "further_charges_may_be_stable": true, "transition_levels": [{"charges": "0/-2", "above_valence_band_eV": 1.07, "below_conduction_band_eV": 0.51}], "formation_energy_with_fermi_level_at_valence_band_top_eV": {"0": 0.61, "-2": 2.75}, "formation_energy_with_fermi_level_in_mid_gap_eV": 0.61, "growth_for_these_energies": {"chemical_potentials_from_elements_at_0_K_eV": {"O": -0.21}, "in_equilibrium_with": ["solid Bi₄O₇ from the Materials Project", "solid Ag₂₅Bi₃O₁₈ from the Materials Project"]}}, "structure": {"cell": {"a": 6.041, "b": 6.302, "c": 9.595}, "sites": [["Ag", "4c", 0.0278, 0.2532, 0], ["Ag", "4c", 0.2467, 0.0011, 0.2569], ["Bi", "2a", 0, 0, 0.6459], ["Bi", "2b", 0, 0.5, 0.3554], ["O", "4c", 0.1085, 0.7139, 0.5075], ["O", "4c", 0.1738, 0.6844, 0.1968], ["O", "4c", 0.1969, 0.8214, 0.8186]], "relaxed_in": "r²SCAN", "starting_structure": "a measured one from the Crystallography Open Database"}, "ground_state": {"method": "r²SCAN", "program": "our DFT code", "energy_above_hull_meV_per_atom": 0, "magnetic_order": "none"}, "notes_on_the_results": {"notes": ["Charges from +2 to −2 were calculated, in a supercell of 96 atoms whose images lie 12.1 Å apart. There, at one mean-value k-point, away from Γ, VASP relaxed 16 defect structures with PBEsol, and then, with r²SCAN, the best at each charge that the defect held. A relaxation stops, often at its first step in the second functional, once it is predicted to gain under 4 meV more in the first or 8 meV in the second, and that gain is counted. One that runs out of steps may have up to 50 meV left. The size correction (after Kumagai and Oba) uses a static permittivity of 20 to 23 by axis. Of three sites it is on the one that is lowest at a charge of 0, by 0.29 and 0.76 eV in PBEsol. Its other charges were started only there, and on another site its levels may differ.", "Aligned by the mean electrostatic potential, HSE06's valence-band top lies 0.46 eV below r²SCAN's, and its conduction-band bottom 0.18 eV above r²SCAN's, whose gap is 0.94 eV with the supercell's settings. These values leave out spin–orbit coupling, which narrows the ground state's gap by 0.04 eV. Unless it is said below, a deep level stays put while those edges move, so its depth changes by that edge's shift.", "The level (0/−2) is where those two charges cross, but the charge −1 may be stable between them, since its hole might trap itself in so polar a crystal, and no distortion that would trap it was calculated. The charge of 0 may not be stable at all, since the state at a charge of −1 may lie lower.", "At a charge of 0, its 2 nearest Bi (at first 2.09 to 2.33 Å away) move about 0.05 Å inwards, and its nearest Ag (at first 2.21 Å away) moves about 0.05 Å inwards. At a charge of −2, its 2 nearest Bi (at first 2.09 to 2.33 Å away) move about 0.1 Å inwards, and its nearest Ag (at first 2.21 Å away) moves about 0.05 Å inwards.", "By these energies the crystal can't form from O₂ at 1000 K and 1 bar (−1.10 eV for O), so the growth that needs the least of that gas is taken, whether or not it is the best.", "These further numbers aren't settled. With a calculated band mass of 1.2 free-electron masses, a hydrogen-like model would bind the hole at a charge of −1 by roughly 0.15 eV.", "With the Fermi level less than 0.21 eV below the conduction-band bottom its energy is below zero, so it would form until it had pushed the Fermi level back."]}, "run_times": {"this_property": ["Our DFT code, r²SCAN single point (24 atoms, 24 k-points): 17 s on 4 vCPUs (AMD EPYC).", "Our DFT code, HSE06 single point with band energies (24 atoms, 54 k-points, bands at 4 k-points): 5.7 min on 16 vCPUs (AMD EPYC).", "Our DFT code, r²SCAN single point with band energies (24 atoms, 75 k-points, bands at 4 k-points): 41 s on 4 vCPUs (AMD EPYC).", "Our DFT code, r²SCAN DFPT Γ-point phonons, permittivity and Born charges with their ground state (24 atoms, 72 k-points, further k-points of its own for the field's response): 3.7 min on 16 vCPUs (AMD EPYC).", "pydefect, finite-size charge corrections, 12 runs: 2 to 4 s each on 4 vCPUs, summing to 31 s.", "Its runs, timed or not, include those on the perfect crystal, and any on an element, but not those behind its hull of competing phases."]}}